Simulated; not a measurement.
{"formula": "ScZr3Fe8", "space_group": "R3m", "property": "magnetic ground state among collinear orders", "method": {"name": "r²SCAN", "program": "dft", "known_error": "On metals of V to Ni other than oxides and halides in our tests, it told rightly whether a magnet has a net moment or is an antiferromagnet in 82 of 96, made strong magnets' net moments 14% too large on average, and gave moments to 13 of 22 that have no magnetic order. Its competing phases and elements may have used any of our builds. Put on one zero, their energies agreed within 0.13 meV per atom in nine of ten, but about one magnetic run in fifty ended in another state."}, "notes": ["The moments are spins alone, and a site's is that within a sphere whose radius is about 0.4 of its atom's shortest bond.", "A label such as Zr1 counts that element's sites, in the structure's order.", "The polarisation is averaged over about 0.1 eV.", "Moments that are too large can reverse the polarisation's sign, as they do in iron.", "In our tests r²SCAN made most magnetic metals' net moments too large, a few by over half. A weak moment can be several times too large, and even a large one may not be real."], "caution": "Some of these results are doubtful; see the notes after them.", "values": {"magnetic_order": "ferrimagnetic", "kind_of_order_is_decided_in_this_method": true, "net_moment_μB_per_formula_unit": 14.02, "magnetisation_T": 0.92, "site_moments_μB": {"Sc": -0.64, "Zr1": -0.76, "Zr2": -0.75, "Zr3": -0.79, "Fe1": 2.5, "Fe2": 2.51, "Fe3": 2.5, "Fe4": 2.52}, "spin_polarisation_at_fermi_level_percent": 1, "list_of_orders": [{"order": "parallel spins on Fe1, Fe2, Fe3 and Fe4 with Sc, Zr1, Zr2 and Zr3 opposed", "energy_meV_per_magnetic_atom": 0}, {"order": "spins opposed in none of the Fe1–Fe3 pairs at 2.50 Å, all of the Fe2–Fe4 pairs at 2.51 Å, none of the Fe2–Fe3 pairs at 2.51 Å and none of the Fe1–Fe4 pairs at 2.51 Å", "energy_meV_per_magnetic_atom": 79}, {"order": "spins opposed in none of the Fe1–Fe3 pairs at 2.50 Å, none of the Fe2–Fe4 pairs at 2.51 Å, all of the Fe2–Fe3 pairs at 2.51 Å and none of the Fe1–Fe4 pairs at 2.51 Å", "energy_meV_per_magnetic_atom": 81}, {"order": "spins opposed in all of the Fe1–Fe3 pairs at 2.50 Å, none of the Fe2–Fe4 pairs at 2.51 Å, none of the Fe2–Fe3 pairs at 2.51 Å and none of the Fe1–Fe4 pairs at 2.51 Å", "energy_meV_per_magnetic_atom": 86}]}, "structure": {"cell": {"a": 5.01, "c": 24.54}, "sites": [["Sc", "3a", 0, 0, 0], ["Zr", "3a", 0, 0, 0.1242], ["Zr", "3a", 0, 0, 0.5002], ["Zr", "3a", 0, 0, 0.626], ["Fe", "3a", 0, 0, 0.3128], ["Fe", "3a", 0, 0, 0.8126], ["Fe", "9b", 0.1664, 0.8336, 0.3959], ["Fe", "9b", 0.1666, 0.8334, 0.896]], "relaxed_in": "r²SCAN", "starting_structure": "a calculated one from the Alexandria database"}, "ground_state": {"method": "r²SCAN", "program": "dft", "energy_above_hull_meV_per_atom": 0}, "notes_on_the_results": {"notes": ["By their coarse meshes of k-points, the list's energies can be several meV off.", "This is the lowest state found from 20 collinear starts. The list's distances and energies, per Fe, are from rougher runs with fewer k-points, on the structure relaxed from parallel spins. With the two compared states relaxed and with the full k-points, the best other state of short period whose large spins aren't parallel (spins opposed in all of the Fe1–Fe3 pairs at 2.50 Å, none of Fe2–Fe4 at 2.51 Å, all of Fe2–Fe3 at 2.51 Å and none of Fe1–Fe4 at 2.51 Å) lies 131 meV per Fe higher. An order that turns over less often, as with two layers up and two down, or unevenly, as with one spin in four, lies closer to parallel spins, at +79 meV per Fe in the rougher runs, but isn't counted as the best other state. At least one more order whose period is longer than the shortest in its direction lies closer too, and isn't counted either. The list leaves out further states, from +91 up."]}}